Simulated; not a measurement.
{"formula": "Ca6SnO8", "space_group": "Fm-3m", "property": "point defect", "of": {"defect": "Cl on O's site", "site": ["O", "24e", 0.2208, 0, 0]}, "method": {"name": "r²SCAN supercell at one k-point, searched from several starting structures in PBEsol, relaxed in VASP, given its energies by single points in our DFT code, corrected for its size, and set against HSE06's band edges", "program": "VASP 6.6.1 for the supercells' structures, with our DFT code for their energies, our DFT code for the band edges and the permittivity, and pydefect 0.10.1 for the correction", "known_error": "Twenty donors' levels were 0.15 eV from measured ones on average, but the seven deeper than 0.1 eV were 0.4 off and the worst 1.4; formation energies were 0.5 eV off for Schottky and Frenkel pairs, nearly all in halides, and a like calculation of neutral oxygen vacancies was 0.8 eV off. All those tests but the oxygen vacancies' had VASP's energies for the supercells, and not our DFT code's. The cells weren't relaxed again in our DFT code, which would usually change the energies only slightly. A capture's relaxation and emission peak are more sensitive to that."}, "notes": ["The remaining notes are on the crystal's structure and ground state.", "The gap in r²SCAN is typically 20 to 30% too narrow, by our tests."], "caution": "Some of these results are doubtful; see the notes after them.", "values": {"host_band_gap_eV": 4.9, "stable_charges": [1, -1], "further_charges_may_be_stable": true, "transition_levels": [{"charges": "+1/-1", "above_valence_band_eV": 3.84, "below_conduction_band_eV": 1.06}], "formation_energy_with_fermi_level_at_valence_band_top_eV": {"+1": -1.92, "0": 2.01, "-1": 5.77}, "formation_energy_with_fermi_level_in_mid_gap_eV": 0.54, "growth_for_these_energies": {"favours_the_defect": "most", "chemical_potentials_from_elements_at_0_K_eV": {"Cl": -2.49, "O": -3.12}, "in_equilibrium_with": ["the phases into which the crystal would decompose, in its place", "elemental Sn", "solid CaO from the Materials Project", "solid Ca₂SnO₄ from the Materials Project", "solid Ca₄OCl₆ from the Materials Project"]}, "capture_of_a_carrier": {"charge_before": -1, "captures": "hole", "zero_phonon_line_eV": 3.76, "relaxation_energy_eV": 1.21, "mean_phonon_energy_meV": 46, "huang_rhys_factor": 26.1, "classical_barrier_to_nonradiative_capture_eV": 1.35, "emission_peak_if_radiative_eV": 2.56, "emission_width_at_300_K_eV": 0.66}}, "structure": {"cell": {"a": 9.521}, "sites": [["Ca", "24d", 0, 0.25, 0.25], ["Sn", "4a", 0, 0, 0], ["O", "8c", 0.25, 0.25, 0.25], ["O", "24e", 0.2208, 0, 0]], "relaxed_in": "r²SCAN", "starting_structure": "a calculated one, made by putting other elements into a structure from the Materials Project or the Crystallography Open Database and relaxing it with the learned potential PET-OMat"}, "ground_state": {"method": "r²SCAN", "program": "our DFT code", "energy_above_hull_meV_per_atom": 14, "magnetic_order": "none"}, "notes_on_the_results": {"notes": ["Charges from +1 to −1 were calculated, in a supercell of 60 atoms whose images lie 9.5 Å apart. There, at one mean-value k-point, away from Γ, VASP relaxed 15 defect structures with PBEsol, and then, with r²SCAN, the best at each charge that the defect held. A relaxation stops, often at its first step in the second functional, once it is predicted to gain under 4 meV more in the first or 8 meV in the second, and that gain is counted. One that runs out of steps may have up to 50 meV left. The size correction (after Kumagai and Oba) uses a static permittivity of 11.1. Of two sites it is on the one that is lowest at a charge of +1, by 1.02 eV in PBEsol. Its other charges were started only there, and on another site its levels may differ.", "Aligned by the mean electrostatic potential, HSE06's valence-band top lies 0.73 eV below r²SCAN's, and its conduction-band bottom 0.29 eV above r²SCAN's, whose gap is 3.89 eV with the supercell's settings. These values leave out spin–orbit coupling, which hardly changes the ground state's gap. Unless it is said below, a deep level stays put while those edges move, so its depth changes by that edge's shift.", "The formation energies and levels are from single points in our DFT code with r²SCAN, at the same k-point, on the structures that VASP relaxed: the perfect cell's and the defect's at charges of +1, 0 and −1. The elements' energies are our DFT code's too, as the chemical potentials are. The structures, the spins, the orbitals that decide which states count and the relaxation that follows a capture are VASP's. So are r²SCAN's own gap and band edges above, and the energy by which the perfect crystal traps a carrier, which therefore compares only roughly with the energies here.", "The level (+1/−1) takes more than one electron at once, but there the charge 0 lies 0.08 eV higher, so near that a negative U isn't shown.", "At a charge of +1, it has 4 Ca at 2.66 Å and 4 O at 3.17 Å, where O had 1 Sn at 2.10 Å and 4 Ca at 2.40 Å (of which 1 Sn is now 3.25 Å away), and lies 1.0 Å off the site. At a charge of −1, it has 4 Ca at 2.83 Å and 4 O at 2.93 Å, where O had 1 Sn at 2.10 Å and 4 Ca at 2.40 Å (of which 1 Sn is now 3.59 Å away), and lies 1.6 Å off the site.", "These energies put the crystal 14 meV per atom above its competing phases of other formulas, which is within the functional's error, so it is taken as level with them, which narrows the chemical potentials' range or fixes them.", "At a charge of −1 the defect can capture a hole from the valence-band top, which frees 3.76 eV. The atoms then move, by 2.4 amu^½ Å in mass-weighted distance, and give 1.21 eV to phonons, so the emission peaks at 2.56 eV. Of that relaxation, 0.40 eV is the correction for the cell's size, mostly for the ions' polarisation beyond it. The motion and its forces are only those within the cell. By the forces that set off that motion, the phonons' mean energy is 46 meV, and so the Huang–Rhys factor is 26. That makes the band 0.56 eV wide at half its height in the cold, and 0.66 eV at 300 K. The two states' parabolas cross 1.4 eV up, which is the classical barrier to capture without light. Any error in HSE06's gap passes into these energies. This capture is at the level (0/−1), 3.76 eV above the valence-band top and 1.14 eV below the conduction-band bottom. That isn't among the levels above, since the state at a charge of 0 misses being stable by 0.08 eV where it comes nearest. In that state, with one unpaired electron and 35% of the atoms' spin on one Sn, it has 4 Ca at 2.76 Å and 4 O at 2.99 Å, where O had 1 Sn at 2.10 Å and 4 Ca at 2.40 Å (of which 1 Sn is now 3.57 Å away), and lies 1.4 Å off the site. Stiff modes rule the phonons' mean energy, so the Huang–Rhys factor is a lower bound. The hole is taken from its band's edge, though by this method it first traps itself in this crystal, by 0.58 eV, which would lower the zero-phonon line by as much. In our tests in GaN, this method's emission peaks were 0.15 to 0.9 eV too low.", "Cl₂ and O₂ are taken as no richer than at 1000 K and 1 bar, and all else is at 0 K. With the Fermi level less than 1.92 eV above the valence-band top its energy is below zero, so it would form until it had pushed the Fermi level back. The supercell's shape and volume were held, and the strain around this Cl reaches its images, so the formation energies may be too high or too low.", "Only the nearest neighbours are listed, so longer bonds may be left out. HSE06 often makes so wide a gap too narrow, by a few tenths of an eV or, in the widest, by over 2 eV, so levels may lie further from one edge or both than is given, and one just inside the true gap may be missed. The edges' error also passes into the formation energies of charged states, and of those with a shallow or localised carrier."]}, "run_times": {"this_property": ["Our DFT code, r²SCAN single point, 5 runs: from 5 s (15 atoms, 4×4×4 k-mesh) to 57 s (60 atoms, 1 k-point, spin-polarised) on 4 vCPUs (Intel Xeon), summing to 2.5 min.", "Our DFT code, HSE06 single point with band energies (15 atoms, 3×3×3 k-mesh, bands at 1 k-point): 18 s on 16 vCPUs (AMD EPYC).", "Our DFT code, r²SCAN single point with band energies (15 atoms, 5×5×5 k-mesh, bands at 4 k-points): 10 s on 4 vCPUs (AMD EPYC).", "Our DFT code, r²SCAN DFPT Γ-point phonons, permittivity and Born charges with their ground state (15 atoms, 4×4×4 k-mesh, further k-points of its own for the field's response): 35 s on 16 vCPUs (Intel Xeon).", "pydefect, finite-size charge corrections, 15 runs: 2 to 4 s each on 4 vCPUs (AMD EPYC), summing to 44 s.", "Its runs, timed or not, include those on the perfect crystal, and any on an element, but not those behind its hull of competing phases."]}}